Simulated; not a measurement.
{"formula": "CuTa2Se5", "space_group": "Cmcm", "property": "plasma frequency and Fermi velocity", "method": {"name": "r²SCAN+rVV10", "program": "The DFT code and BoltzTraP2 26.3.1", "known_error": "In our tests on 28 metals, its plasma frequencies missed the measured ones by 13% in the median and were mostly too high, most of all in the magnets Fe and FeSn, at 1.7 and 2.6 times the measured."}, "notes": ["BoltzTraP2 interpolated the bands from 5335 irreducible k-points. The sums over the Fermi surface are at 300 K, without spin–orbit coupling. The plasma frequency is Drude's, unscreened. All electrons are taken to have one mean free path λ, which isn't calculated. Correlations that make electrons heavier are left out."], "structure": {"cell": {"a": 3.523, "b": 13.111, "c": 15.628}, "sites": [["Cu", "4c", 0, 0.1909, 0.25], ["Ta", "8f", 0, 0.2829, 0.6028], ["Se", "4c", 0, 0.8166, 0.25], ["Se", "8f", 0, 0.0791, 0.1327], ["Se", "8f", 0, 0.3526, 0.0544]], "relaxed_in": "r²SCAN+rVV10", "starting_structure": "a calculated one from the Open Quantum Materials Database"}, "values": {"plasma_frequency_eV": 2.67, "rms_fermi_velocity_1e5_m_per_s": 3.48, "resistivity_times_mean_free_path_1e-16_ohm_m2": 30.3, "lowest_plasma_frequency_eV": 0.46, "highest_plasma_frequency_eV": 4.37, "resistivity_times_mean_free_path_along_best_axis_1e-16_ohm_m2": 13.2, "resistivity_times_mean_free_path_along_worst_axis_1e-16_ohm_m2": 569}, "ground_state": {"method": "r²SCAN+rVV10", "program": "dft", "energy_above_hull_meV_per_atom": 55, "magnetic_order": "none"}, "notes_on_the_results": {"notes": ["The plasma frequency is 4.37 eV along a, 1.45 along c and 0.46 along b, with a root mean square of 2.67. On their own k-mesh, these sums have 0.51 states per eV and atom at the Fermi level.", "The resistivity times λ is 13.2 × 10⁻¹⁶ Ω m² along a, 46.5 along c and 569 along b, with a harmonic mean of 30.3."]}, "run_times": {"this_property": ["r²SCAN+rVV10 single point with band energies, 16 runs (16 atoms, 160 k-points): from 30 s (bands at 68 k-points) to 3.4 min (bands at 1,067 k-points) on 16 vCPUs (Intel Xeon), summing to 27 min.", "BoltzTraP2, band interpolation and Boltzmann transport, 5 runs (16 atoms, 4 bands): from 2 s (288 irreducible k-points) to 16 s (1,866 irreducible k-points) on 4 vCPUs (Intel Xeon), summing to 29 s.", "BoltzTraP2, band interpolation and Boltzmann transport (16 atoms, 4 bands, 5,335 irreducible k-points): 85 s on 32 vCPUs (AMD EPYC).", "Together these used 8.1 vCPU-hours."]}}